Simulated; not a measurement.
{"formula": "Tl2VBrCl5", "space_group": "Imm2", "property": "relaxed structure and formation energy", "method": {"name": "r²SCAN+U+rVV10 (U = 1 eV on V)", "program": "our DFT code", "known_error": "On oxides and halides with a U in our tests, it missed measured formation enthalpies by 0.03 eV per atom and volumes by 2% on average. Its competing phases and elements may have used any of our builds. Put on one zero, their energies agreed within 0.13 meV per atom in nine of ten, but about one magnetic run in fifty ended in another state."}, "notes": ["A learned potential took the relaxation's first steps, and DFT finished it. No distortion of lower symmetry was looked for, except any that an order of spins or orbitals brings, so the crystal may be unstable against one.", "The values with spin–orbit coupling rest on a further run, with no atom moved and the spins started along c. All the others leave it out. In our tests on six compounds, our DFT code and VASP differed by 0.01 eV per atom on average in the coupling's effect on the formation energy.", "The hull is built from a list of measured and predicted phases of these elements, in the same method. Most of those were relaxed by a learned potential and then loosely by DFT, which in a few left the potential's cell as it was.", "The energies of the metals with a U, and of O₂, F₂ and Cl₂, each have a shift that is fitted to measured formation enthalpies.", "A label such as Tl1 counts that element's sites, in the structure's order.", "The formation energy is relative to hcp Tl, V's fitted energy, solid Br₂ and Cl₂'s fitted energy.", "Our list of phases has no other structure of this formula, so none was compared.", "Its gap is called direct or indirect in the zone of the magnetic cell, which is twice as large as the crystal's primitive cell and folds its bands.", "In our tests on five chlorides and bromides, the gap in r²SCAN with a U was up to 1.5 eV too narrow.", "r²SCAN+U+rVV10 can choose the wrong magnetic order, or give one to a crystal that really has none.", "A U can give moments to a compound with one d electron that really has none, as it does the metal SrVO₃, and VO₂, whose ions really pair.", "With a U, an order of the d orbitals can distort a crystal far more than it really does."], "caution": "Some of these results are doubtful; see the notes after them.", "structure": {"cell": {"a": 6.805, "b": 6.809, "c": 10.008}, "sites": [["Tl", "2a", 0, 0, 0], ["Tl", "2a", 0, 0, 0.4942], ["V", "2b", 0, 0.5, 0.7448], ["Br", "2b", 0, 0.5, 0.9951], ["Cl", "2b", 0, 0.5, 0.5115], ["Cl", "8e", 0.2401, 0.2625, 0.7479]], "relaxed_in": "r²SCAN+U+rVV10 (U = 1 eV on V)", "before_relaxation": {"source": "a calculated one from the Alexandria database", "space_group": "I4mm", "cell": {"a": 7.02, "c": 10.217}, "sites": [["Tl", "4b", 0, 0.5, 0], ["V", "2a", 0, 0, 0.248], ["Br", "2a", 0, 0, 0.4945], ["Cl", "2a", 0, 0, 0.02], ["Cl", "8c", 0.233, 0.233, 0.2508]]}}, "values": {"formation_energy_eV_per_atom": -1.215, "energy_above_hull_meV_per_atom": 18, "band_gap_eV": 0.78, "gap_is_direct": false, "least_direct_gap_eV": 1.03, "density_g_per_cm3": 5.13, "volume_Å3_per_atom": 25.76, "magnetic_order": "antiferromagnetic", "kind_of_order_is_decided_in_this_method": true, "net_moment_μB_per_formula_unit": 0.0, "formation_energy_with_spin_orbit_eV_per_atom": -1.172, "band_gap_with_spin_orbit_eV": 0.77, "dimensions_of_bonding": 3, "is_polar": true, "nearest_neighbours_Å": {"V–Cl": 2.3, "V–Br": 2.51, "Tl–Br": 3.4, "Tl–Cl": 3.4}, "neighbours": {"Tl1": "10 Cl (2 at 3.40, 4 at 3.45 and 4 at 3.50 Å) and 2 Br at 3.40 Å [TlCl₁₀Br₂ cuboctahedron]", "Tl2": "2 Br at 3.40 Å (180° apart)", "V": "5 Cl (4 at 2.30 and 1 at 2.33 Å) and 1 Br at 2.51 Å [VCl₅Br octahedron]", "Br": "1 V at 2.51 Å and 4 Tl at 3.40 Å", "Cl1": "1 V at 2.33 Å and 4 Tl (2 at 3.40 and 2 at 3.41 Å)", "Cl2": "1 V at 2.30 Å and 4 Tl at 3.44 to 3.51 Å"}, "lowest_mixture_of_other_formulas": [{"formula": "Tl3V2Cl9", "space_group": "P6_3/mmc", "share_of_atoms": 0.518, "formation_energy_eV_per_atom": -1.391, "structure_is_by_analogy": true}, {"formula": "Tl2VCl6", "space_group": "I4/mmm", "share_of_atoms": 0.333, "formation_energy_eV_per_atom": -1.279, "structure_is_from": "Alexandria"}, {"formula": "TlBr3", "space_group": "C2/m", "share_of_atoms": 0.148, "formation_energy_eV_per_atom": -0.577, "structure_is_by_analogy": true}], "energy_above_that_mixture_meV_per_atom": 18}, "notes_on_the_results": {"notes": ["The crystal's structure is within 0.1 Å of space group I4mm.", "The crystal's relaxation began in space group I4mm with 9 atoms in the primitive cell, and didn't keep that symmetry.", "Through its 2 Br and 10 Cl, Tl1 shares faces with 4 V, and corners with 16 Tl. Through its 2 Br, Tl2 shares corners with 6 Tl (Tl–Br–Tl 90 to 180°) and 2 V. Through its 1 Br and 5 Cl, V shares faces with 4 Tl, and corners with 2 Tl.", "Occupations of the d shells' natural orbitals, out of 1 for each spin, with U = 1 eV on V: V, majority 0.99, 0.43, 0.40, 0.22, 0.20 and minority 0.35 × 2, 0.16 × 2, 0.11.", "The electrons with a U may settle in several states, and this is the lowest that a search found in this cell. The orbitals with a U have less symmetry than the starting structure, and the atoms were free to follow."]}, "run_times": {"relaxation_and_ground_state": ["The learned potential PET-OMat, first guess at the structure, which DFT may not use (9 atoms): 12 s on 4 vCPUs (AMD EPYC).", "Our DFT code, r²SCAN+U+rVV10 single point (9 atoms, 75 k-points, spin-polarised): 81 s on 4 vCPUs (Intel Xeon).", "Our DFT code, r²SCAN+U+rVV10 search for the lowest filling of the orbitals, 3 runs (spin-polarised, light settings): from 21 s (18 atoms, 8 k-points) to 4.1 min (9 atoms, 16 k-points) on 4 vCPUs, summing to 5.9 min.", "Our DFT code, r²SCAN+U+rVV10 single point, 12 runs: from 12 s (9 atoms, 48 k-points, spin-polarised, light settings) to 34 s (9 atoms, 48 k-points, spin-polarised) on 4 vCPUs, summing to 4.2 min.", "Our DFT code, r²SCAN+U+rVV10 single point, 4 runs (spin-polarised): from 7 s (18 atoms, 24 k-points, light settings) to 11 s (18 atoms, 32 k-points, light settings) on 16 vCPUs (AMD EPYC), summing to 36 s.", "Our DFT code, r²SCAN+U+rVV10 relaxation, 5 runs (spin-polarised): from 10 s (9 atoms, 72 k-points, 2 steps) to 25 s (18 atoms, 90 k-points, 2 steps) on 16 vCPUs, summing to 75 s.", "Our DFT code, r²SCAN+U+rVV10 single point with band energies, 3 runs (18 atoms, spin-polarised): from 13 s (24 k-points, bands at 12 k-points) to 36 s (90 k-points, bands at 73 k-points) on 16 vCPUs (AMD EPYC), summing to 73 s.", "Our DFT code, r²SCAN+U+rVV10+SOC single point with band energies (18 atoms, 24 k-points, bands at 12 k-points): 33 s on 16 vCPUs (AMD EPYC).", "Together these used 1.7 vCPU-hours."]}}